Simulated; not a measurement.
{"material": "Ta₂Co on H-terminated diamond(001)", "family": "contacts to diamond", "design": {"semiconductor": "diamond", "face": "(001)", "contact": "Ta2Co", "termination": "H"}, "name": "Ta₂Co on H-terminated diamond(001)", "semiconductor": "diamond", "semiconductor_face": "(001)", "contact": "Ta2Co", "contact_structure": "relaxed from COD 1524529", "contact_space_group": "I4/mcm", "spin": "none, so any magnetic order is left out", "terminating_element": "H", "segregated_element": null, "method": "Periodic cells of alternating semiconductor and contact, each with two interfaces and its own orientation of the contact, which takes the strain. The learned potential PET-MAD chose each cell's endings and arrangement. Our DFT code then relaxed all but the semiconductor's middle in r²SCAN (PAW, 480 eV). A barrier joins r²SCAN's Fermi level to the bulk's HSE06 band edges through the electrostatic potential in that middle, with spin–orbit coupling in the valence edge. It and the interface energy are means of the cell's two interfaces. The interface energy is against the bulk semiconductor and the strained contact, whose strain energy is the learned potential's, at the chemical potentials given, which are in the middle of any range that is left free, and against the pure element for any added atoms. That with no reservoir has each cell at the potentials that favour it least, of those that the two crystals allow. A relaxation has settled once its forces are under 0.12 eV/Å and the next step promises under 0.03 eV, or once they are under 0.35 eV/Å and two steps have gained under 0.03 eV.", "check_against_measurements": {"summary": "This method failed its comparison with measurements on such contacts. Against published hole barriers of 38 contacts on bare or terminated diamond, it was 0.62 eV off (root mean square), and 0.31 eV too high on average. The difference between two contacts or terminations was 0.66 eV off, which ties with the 0.67 eV of predicting none. Compounds and interface energies are unchecked. That comparison came before terminated faces were made to keep their order, and a rerun of most of those cases was no better. The calculated gap is 5.30 eV, against a measured 5.47 (as quoted by Baumann and Nemanich, Journal of Applied Physics 83, 2072, 1998). So these values are this method's, and aren't known to be a real contact's.", "properties": {}}, "notes": ["every interface is clean and at 0 K; the search lets the outer 3 to 4 Å of each crystal mix, which for a reactive metal can take up most or all of the contact, as that may be only 11 Å thick", "the search is short and can miss the lowest arrangement, and the barriers have no image lowering or band bending", "the k-mesh is shifted to leave out the zone's centre, so states at a band's very edge aren't sampled; a negative barrier means that the Fermi level lies in the band, and its size is rough", "VASP supplied the band edges' small steps from the k-mesh to the true extrema, and the spin–orbit shift", "each face has one terminating atom for each of its outer atoms, and the search favoured arrangements that keep that layer on it under the contact"], "electron_barrier_eV": 4.39, "hole_barrier_eV": 0.9, "hse06_band_gap_eV": 5.3, "interface_energy_J_per_m2": 3.05, "interface_energy_with_no_reservoir_J_per_m2": 3.08, "values_are": "means over the cells", "cells_without_a_result": 0, "barrier_standard_error_eV": 0.12, "barrier_standard_error_is": "from these cells' scatter", "chemical_potentials_against_the_elements_eV": {"C": 0.0, "Ta": -0.14, "Co": -0.28}, "cells": [{"contact_face": "(101)", "contact_strains_percent": [4.8, 1.4], "area_angstrom2": 50.7, "formula": "C160H16Co16Ta32", "electron_barrier_eV": 4.51, "hole_barrier_eV": 0.78, "interface_energy_J_per_m2": 3.07, "k_mesh": [6, 4, 1], "largest_force_eV_per_angstrom": 0.161, "relaxation_settled": true, "thickest_mixed_layer_angstrom": 0.0, "contact_atoms": 48, "contact_atoms_over_3.6_angstrom_from_the_semiconductors": 47, "structure_from_the_learned_potential": {"lattice_angstrom": [[-5.035, 0.0, 0.0], [-2.518, -10.071, 0.0], [-2.694, -1.737, 36.598]], "species": ["Ta", "Ta", "Co", "Co", "Ta", "Ta", "Ta", "Ta", "Co", "Co", "Ta", "Ta", "H", "H", "H", "H", "H", "H", "H", "H", "C", "C", "C", "C", "C", "C", "C", "C", "C", "C", "C", "C", "C", "C", "C", "C", "C", "C", "C", "C", "C", "C", "C", "C", "C", "C", "C", "C", "C", "C", "C", "C", "C", "C", "C", "C", "C", "C", "C", "C", "C", "C", "C", "C", "C", "C", "C", "C", "C", "C", "C", "C", "C", "C", "C", "C", "C", "C", "C", "C", "C", "C", "C", "C", "C", "C", "C", "C", "C", "C", "C", "C", "C", "C", "C", "C", "C", "C", "C", "C", "C", "C", "C", "C", "C", "C", "C", "C", "C", "C", "C", "C", "C", "C", "C", "C", "C", "C", "C", "C", "C", "C", "C", "C", "C", "C", "C", "C", "C", "C", "C", "C", "C", "C", "C", "C", "C", "C", "C", "C", "C", "C", "C", "C", "C", "C", "C", "C", "C", "C", "C", "C", "C", "C", "C", "C", "C", "C", "C", "C", "C", "C", "C", "C", "C", "C", "C", "C", "C", "C", "C", "C", "C", "C", "C", "C", "C", "C", "C", "C", "H", "H", "H", "H", "H", "H", "H", "H", "Ta", "Ta", "Co", "Co", "Ta", "Ta", "Ta", "Ta", "Co", "Co", "Ta", "Ta", "Ta", "Ta", "Co", "Co", "Ta", "Ta", "Ta", "Ta", "Co", "Co", "Ta", "Ta", "Ta", "Ta", "Co", "Co", "Ta", "Ta", "Ta", "Ta", "Co", "Co", "Ta", "Ta"], "cartesian_positions_angstrom": [[-2.416, -7.043, -13.517], [-1.156, -1.999, -13.505], [-6.152, -4.712, -13.105], [-7.415, -9.748, -13.097], [-3.669, -3.99, -12.852], [-4.926, -9.036, -12.85], [-4.894, -6.461, -11.81], [-3.636, -1.423, -11.786], [-2.427, -5.926, -11.345], [-1.174, -0.88, -11.32], [-1.331, -3.479, -11.135], [-2.55, -8.501, -11.14], [-3.775, -10.071, -8.958], [-3.767, -5.013, -8.954], [-6.276, -10.064, -8.941], [-6.277, -7.541, -8.94], [-3.78, -7.553, -8.936], [-1.27, -5.04, -8.94], [-3.776, -2.538, -8.948], [-1.252, -2.458, -8.923], [-3.773, -4.586, -7.944], [-3.776, -9.626, -7.944], [-6.289, -9.619, -7.934], [-6.29, -8.004, -7.939], [-3.77, -8.013, -7.932], [-1.258, -4.579, -7.935], [-3.776, -2.97, -7.937], [-1.257, -2.966, -7.931], [-5.032, -4.944, -7.133], [-5.031, -7.646, -7.132], [-2.518, -4.939, -7.127], [-2.512, -7.65, -7.127], [-2.517, -9.978, -7.135], [-5.031, -9.984, -7.129], [-5.033, -2.604, -7.13], [-2.518, -2.609, -7.13], [-5.036, -6.296, -6.315], [-5.033, -1.254, -6.316], [-2.513, -1.261, -6.312], [-2.52, -6.296, -6.318], [-5.038, -3.776, -6.147], [-2.514, -8.818, -6.137], [-5.036, -8.814, -6.146], [-2.515, -3.773, -6.139], [-3.776, -6.297, -5.388], [-3.776, -1.257, -5.389], [-6.299, -6.299, -5.388], [-1.254, -1.255, -5.387], [-3.777, -8.816, -5.295], [-3.779, -3.779, -5.298], [-1.255, -3.774, -5.294], [-6.29, -8.815, -5.291], [-6.294, -5.043, -4.454], [-3.778, -0.01, -4.449], [-3.776, -5.045, -4.451], [-3.777, -7.548, -4.452], [-3.777, -2.51, -4.453], [-6.294, -7.548, -4.448], [-1.257, -0.008, -4.448], [-1.258, -2.507, -4.452], [-5.036, -10.071, -3.561], [-5.036, -7.553, -3.561], [-5.036, -5.036, -3.561], [-2.518, -10.071, -3.561], [-2.518, -7.553, -3.561], [-2.518, -5.036, -3.561], [-2.518, -2.518, -3.561], [-5.036, -2.518, -3.561], [-5.036, -8.812, -2.67], [-5.036, -6.294, -2.67], [-5.036, -3.777, -2.67], [-2.518, -8.812, -2.67], [-2.518, -6.294, -2.67], [-2.518, -3.777, -2.67], [-2.518, -1.259, -2.67], [-5.036, -1.259, -2.67], [-1.259, -1.259, -1.78], [-3.777, -8.812, -1.78], [-3.777, -6.294, -1.78], [-3.777, -1.259, -1.78], [-6.294, -8.812, -1.78], [-6.294, -6.294, -1.78], [-1.259, -3.777, -1.78], [-3.777, -3.777, -1.78], [-3.777, -10.071, -0.89], [-3.777, -7.553, -0.89], [-3.777, -5.036, -0.89], [-3.777, 0.0, -0.89], [-6.294, -7.553, -0.89], [-6.294, -5.036, -0.89], [-1.259, -2.518, -0.89], [-3.777, -2.518, -0.89], [-5.036, -2.518, 0.0], [-2.518, -10.071, 0.0], [-2.518, -7.553, 0.0], [-2.518, -2.518, 0.0], [-5.036, -10.071, 0.0], [-5.036, -7.553, 0.0], [-5.036, -5.036, 0.0], [-2.518, -5.036, 0.0], [-5.036, -1.259, 0.89], [-2.518, -8.812, 0.89], [-2.518, -6.294, 0.89], [-2.518, -1.259, 0.89], [-5.036, -8.812, 0.89], [-5.036, -6.294, 0.89], [-5.036, -3.777, 0.89], [-2.518, -3.777, 0.89], [-3.777, -3.777, 1.78], [-3.777, -1.259, 1.78], [-6.294, -8.812, 1.78], [-1.259, -3.777, 1.78], [-1.259, -1.259, 1.78], [-3.777, -8.812, 1.78], [-3.777, -6.294, 1.78], [-6.294, -6.294, 1.78], [-3.777, -2.518, 2.67], [-6.294, -10.071, 2.67], [-6.294, -7.553, 2.67], [-1.259, -2.518, 2.67], [-3.777, -10.071, 2.67], [-3.777, -7.553, 2.67], [-3.777, -5.036, 2.67], [-1.259, -5.036, 2.67], [-2.518, -5.036, 3.561], [-2.518, -2.518, 3.561], [-5.036, -10.071, 3.561], [-5.036, -5.036, 3.561], [-5.036, -2.518, 3.561], [-2.518, -10.071, 3.561], [-2.518, -7.553, 3.561], [-5.036, -7.553, 3.561], [-5.041, -8.825, 4.451], [-2.526, -6.281, 4.452], [-2.518, -3.79, 4.45], [-2.52, -1.246, 4.449], [-5.038, -6.28, 4.449], [-2.528, -8.826, 4.447], [-5.032, -3.791, 4.452], [-5.038, -1.246, 4.45], [-6.305, -8.828, 5.335], [-3.779, -1.245, 5.337], [-6.298, -6.28, 5.338], [-3.784, -6.28, 5.344], [-3.773, -3.791, 5.344], [-3.782, -8.824, 5.34], [-1.259, -3.794, 5.339], [-1.261, -1.242, 5.339], [-6.299, -7.554, 6.171], [-1.261, -2.517, 6.172], [-3.78, -7.554, 6.183], [-3.778, -2.516, 6.178], [-6.296, -10.072, 6.277], [-3.779, -5.037, 6.288], [-3.779, -10.07, 6.28], [-6.296, -5.038, 6.283], [-5.043, -7.554, 7.024], [-2.519, -7.555, 7.027], [-2.518, -2.519, 7.03], [-5.04, -2.516, 7.024], [-2.519, 0.004, 7.206], [-7.554, -10.07, 7.204], [-2.517, -5.038, 7.21], [-5.039, -5.038, 7.212], [-5.038, -8.718, 8.015], [-2.516, -1.348, 8.018], [-2.521, -8.722, 8.014], [-2.522, -6.39, 8.018], [-5.038, -3.681, 8.011], [-2.523, -3.686, 8.02], [-5.042, -6.392, 8.018], [-5.039, -1.351, 8.012], [-3.778, -8.365, 8.823], [-3.782, -3.321, 8.822], [-3.782, -6.751, 8.822], [-3.778, -1.706, 8.818], [-6.298, -8.361, 8.819], [-1.26, -3.32, 8.816], [-6.3, -6.747, 8.826], [-1.258, -1.706, 8.825], [-3.779, -8.87, 9.814], [-3.782, -3.786, 9.822], [-3.781, -1.253, 9.821], [-3.765, -6.283, 9.823], [-6.314, -6.316, 9.833], [-1.259, -3.787, 9.816], [-6.298, -8.798, 9.828], [-1.248, -1.254, 9.836], [-2.469, -2.796, 12.056], [-3.65, -7.831, 12.056], [-1.295, -0.357, 12.243], [-2.57, -5.37, 12.267], [-6.384, -9.877, 12.7], [-5.135, -4.836, 12.725], [-6.361, -7.314, 13.769], [-5.112, -2.265, 13.767], [-2.624, -1.552, 14.016], [-3.886, -6.586, 14.019], [-3.837, -9.3, 14.428], [-2.578, -4.254, 14.438], [-6.405, -9.86, 15.639], [-5.145, -4.819, 15.648], [-3.846, -2.488, 15.939], [-5.104, -7.528, 15.936], [-1.348, -1.792, 16.298], [-2.606, -6.827, 16.297], [-3.833, -9.25, 17.473], [-2.573, -4.216, 17.479], [-5.095, -3.501, 17.831], [-6.354, -8.539, 17.825], [-3.821, -1.173, 18.149], [-5.08, -6.209, 18.15], [-1.352, -1.792, 19.366], [-2.61, -6.827, 19.364], [-1.336, -4.497, 19.692], [-2.597, -9.535, 19.687], [-3.854, -3.794, 20.041], [-5.114, -8.83, 20.035], [-3.822, -1.182, 21.218], [-5.081, -6.217, 21.217], [-2.588, -5.509, 21.58], [-1.329, -0.478, 21.578], [-1.285, -3.174, 21.876], [-2.545, -8.214, 21.866]]}, "structure_relaxed_in_r2scan": {"lattice_angstrom": [[-5.035, 0.0, 0.0], [-2.518, -10.071, 0.0], [-2.796, -1.882, 37.263]], "species": ["Ta", "Ta", "Co", "Co", "Ta", "Ta", "Ta", "Ta", "Co", "Co", "Ta", "Ta", "H", "H", "H", "H", "H", "H", "H", "H", "C", "C", "C", "C", "C", "C", "C", "C", "C", "C", "C", "C", "C", "C", "C", "C", "C", "C", "C", "C", "C", "C", "C", "C", "C", "C", "C", "C", "C", "C", "C", "C", "C", "C", "C", "C", "C", "C", "C", "C", "C", "C", "C", "C", "C", "C", "C", "C", "C", "C", "C", "C", "C", "C", "C", "C", "C", "C", "C", "C", "C", "C", "C", "C", "C", "C", "C", "C", "C", "C", "C", "C", "C", "C", "C", "C", "C", "C", "C", "C", "C", "C", "C", "C", "C", "C", "C", "C", "C", "C", "C", "C", "C", "C", "C", "C", "C", "C", "C", "C", "C", "C", "C", "C", "C", "C", "C", "C", "C", "C", "C", "C", "C", "C", "C", "C", "C", "C", "C", "C", "C", "C", "C", "C", "C", "C", "C", "C", "C", "C", "C", "C", "C", "C", "C", "C", "C", "C", "C", "C", "C", "C", "C", "C", "C", "C", "C", "C", "C", "C", "C", "C", "C", "C", "C", "C", "C", "C", "C", "C", "H", "H", "H", "H", "H", "H", "H", "H", "Ta", "Ta", "Co", "Co", "Ta", "Ta", "Ta", "Ta", "Co", "Co", "Ta", "Ta", "Ta", "Ta", "Co", "Co", "Ta", "Ta", "Ta", "Ta", "Co", "Co", "Ta", "Ta", "Ta", "Ta", "Co", "Co", "Ta", "Ta", "Ta", "Ta", "Co", "Co", "Ta", "Ta"], "cartesian_positions_angstrom": [[-2.418, -6.962, -13.892], [-1.159, -1.924, -13.885], [-6.126, -4.631, -13.525], [-7.385, -9.663, -13.515], [-3.642, -3.935, -13.275], [-4.9, -8.968, -13.269], [-4.976, -6.375, -12.185], [-3.716, -1.342, -12.187], [-2.421, -5.764, -11.715], [-1.156, -0.735, -11.708], [-1.328, -3.409, -11.558], [-2.592, -8.423, -11.556], [-3.778, -10.057, -8.954], [-3.775, -5.011, -8.952], [-6.289, -10.056, -8.952], [-6.292, -7.565, -8.949], [-3.777, -7.565, -8.95], [-1.266, -5.024, -8.947], [-3.78, -2.536, -8.952], [-1.261, -2.51, -8.946], [-3.779, -4.586, -7.942], [-3.775, -9.627, -7.943], [-6.292, -9.626, -7.944], [-6.294, -8.002, -7.94], [-3.774, -8.003, -7.94], [-1.261, -4.588, -7.938], [-3.779, -2.964, -7.943], [-1.26, -2.964, -7.94], [-5.037, -4.947, -7.133], [-5.034, -7.642, -7.132], [-2.521, -4.945, -7.132], [-2.516, -7.642, -7.131], [-2.516, -9.979, -7.132], [-5.033, -9.98, -7.132], [-5.036, -2.604, -7.132], [-2.521, -2.605, -7.134], [-5.035, -6.293, -6.322], [-5.036, -1.255, -6.322], [-2.519, -1.258, -6.322], [-2.517, -6.292, -6.322], [-5.035, -3.777, -6.144], [-2.517, -8.812, -6.14], [-5.035, -8.812, -6.142], [-2.518, -3.775, -6.143], [-3.776, -6.296, -5.393], [-3.777, -1.258, -5.392], [-6.294, -6.294, -5.394], [-1.26, -1.256, -5.393], [-3.776, -8.811, -5.293], [-3.777, -3.776, -5.293], [-1.258, -3.776, -5.293], [-6.294, -8.811, -5.292], [-6.294, -5.044, -4.451], [-3.776, -0.007, -4.45], [-3.777, -5.044, -4.451], [-3.777, -7.545, -4.45], [-3.777, -2.509, -4.451], [-6.294, -7.543, -4.451], [-1.259, -0.006, -4.449], [-1.259, -2.507, -4.452], [-5.036, -10.071, -3.561], [-5.036, -7.553, -3.561], [-5.036, -5.036, -3.561], [-2.518, -10.071, -3.561], [-2.518, -7.553, -3.561], [-2.518, -5.036, -3.561], [-2.518, -2.518, -3.561], [-5.036, -2.518, -3.561], [-5.036, -8.812, -2.67], [-5.036, -6.294, -2.67], [-5.036, -3.777, -2.67], [-2.518, -8.812, -2.67], [-2.518, -6.294, -2.67], [-2.518, -3.777, -2.67], [-2.518, -1.259, -2.67], [-5.036, -1.259, -2.67], [-1.259, -1.259, -1.78], [-3.777, -8.812, -1.78], [-3.777, -6.294, -1.78], [-3.777, -1.259, -1.78], [-6.294, -8.812, -1.78], [-6.294, -6.294, -1.78], [-1.259, -3.777, -1.78], [-3.777, -3.777, -1.78], [-3.777, -10.071, -0.89], [-3.777, -7.553, -0.89], [-3.777, -5.036, -0.89], [-3.777, 0.0, -0.89], [-6.294, -7.553, -0.89], [-6.294, -5.036, -0.89], [-1.259, -2.518, -0.89], [-3.777, -2.518, -0.89], [-5.036, -2.518, 0.0], [-2.518, -10.071, 0.0], [-2.518, -7.553, 0.0], [-2.518, -2.518, 0.0], [-5.036, -10.071, 0.0], [-5.036, -7.553, 0.0], [-5.036, -5.036, 0.0], [-2.518, -5.036, 0.0], [-5.036, -1.259, 0.89], [-2.518, -8.812, 0.89], [-2.518, -6.294, 0.89], [-2.518, -1.259, 0.89], [-5.036, -8.812, 0.89], [-5.036, -6.294, 0.89], [-5.036, -3.777, 0.89], [-2.518, -3.777, 0.89], [-3.777, -3.777, 1.78], [-3.777, -1.259, 1.78], [-6.294, -8.812, 1.78], [-1.259, -3.777, 1.78], [-1.259, -1.259, 1.78], [-3.777, -8.812, 1.78], [-3.777, -6.294, 1.78], [-6.294, -6.294, 1.78], [-3.777, -2.518, 2.67], [-6.294, -10.071, 2.67], [-6.294, -7.553, 2.67], [-1.259, -2.518, 2.67], [-3.777, -10.071, 2.67], [-3.777, -7.553, 2.67], [-3.777, -5.036, 2.67], [-1.259, -5.036, 2.67], [-2.518, -5.036, 3.561], [-2.518, -2.518, 3.561], [-5.036, -10.071, 3.561], [-5.036, -5.036, 3.561], [-5.036, -2.518, 3.561], [-2.518, -10.071, 3.561], [-2.518, -7.553, 3.561], [-5.036, -7.553, 3.561], [-5.034, -8.826, 4.452], [-2.52, -6.28, 4.453], [-2.518, -3.79, 4.452], [-2.518, -1.245, 4.452], [-5.035, -6.28, 4.451], [-2.516, -8.826, 4.452], [-5.037, -3.79, 4.45], [-5.035, -1.245, 4.45], [-6.293, -8.824, 5.342], [-3.778, -1.242, 5.341], [-6.295, -6.282, 5.341], [-3.778, -6.281, 5.343], [-3.779, -3.79, 5.34], [-3.775, -8.825, 5.342], [-1.259, -3.789, 5.341], [-1.258, -1.245, 5.34], [-6.3, -7.553, 6.181], [-1.256, -2.517, 6.178], [-3.783, -7.553, 6.179], [-3.775, -2.516, 6.176], [-6.292, -10.069, 6.287], [-3.776, -5.033, 6.286], [-3.774, -10.071, 6.287], [-6.292, -5.035, 6.285], [-5.041, -7.553, 7.03], [-2.524, -7.552, 7.03], [-2.516, -2.514, 7.028], [-5.032, -2.515, 7.029], [-2.516, 0.002, 7.214], [-7.551, -10.069, 7.215], [-2.516, -5.033, 7.212], [-5.034, -5.034, 7.214], [-5.035, -8.72, 8.024], [-2.52, -1.347, 8.022], [-2.518, -8.72, 8.024], [-2.516, -6.382, 8.02], [-5.035, -3.684, 8.022], [-2.516, -3.684, 8.02], [-5.035, -6.384, 8.021], [-5.033, -1.347, 8.022], [-3.776, -8.36, 8.83], [-3.774, -3.328, 8.828], [-3.774, -6.737, 8.828], [-3.776, -1.706, 8.831], [-6.294, -8.364, 8.831], [-1.259, -3.322, 8.827], [-6.294, -6.743, 8.827], [-1.259, -1.7, 8.828], [-3.775, -8.819, 9.836], [-3.775, -3.765, 9.837], [-3.781, -1.275, 9.839], [-3.768, -6.296, 9.836], [-6.297, -6.318, 9.837], [-1.258, -3.764, 9.836], [-6.293, -8.79, 9.841], [-1.256, -1.266, 9.838], [-2.334, -2.808, 12.331], [-3.574, -7.818, 12.327], [-1.232, -0.429, 12.489], [-2.492, -5.464, 12.497], [-6.233, -9.889, 12.965], [-4.973, -4.856, 12.968], [-6.306, -7.296, 14.049], [-5.052, -2.261, 14.044], [-2.565, -1.566, 14.29], [-3.823, -6.598, 14.298], [-3.756, -9.302, 14.657], [-2.496, -4.264, 14.67], [-6.342, -9.858, 15.904], [-5.082, -4.821, 15.911], [-3.81, -2.5, 16.214], [-5.069, -7.536, 16.217], [-1.299, -1.784, 16.585], [-2.558, -6.819, 16.59], [-3.828, -9.246, 17.732], [-2.568, -4.209, 17.737], [-5.088, -3.526, 18.096], [-6.348, -8.565, 18.093], [-3.817, -1.198, 18.412], [-5.076, -6.234, 18.413], [-1.383, -1.834, 19.623], [-2.642, -6.872, 19.622], [-1.368, -4.54, 19.941], [-2.627, -9.578, 19.939], [-3.888, -3.858, 20.303], [-5.147, -8.895, 20.299], [-3.898, -1.249, 21.451], [-5.156, -6.285, 21.445], [-2.644, -5.569, 21.819], [-1.386, -0.534, 21.822], [-1.37, -3.246, 22.13], [-2.63, -8.284, 22.125]]}}, {"contact_face": "(310)", "contact_strains_percent": [4.8, 1.4], "area_angstrom2": 50.7, "formula": "C144H16Co14Ta25", "electron_barrier_eV": 4.28, "hole_barrier_eV": 1.02, "interface_energy_J_per_m2": 3.02, "rough_electron_barriers_at_the_semiconductors_upper_and_lower_faces_from_the_field_in_its_middle_eV": [4.22, 4.33], "k_mesh": [6, 4, 1], "largest_force_eV_per_angstrom": 0.26, "relaxation_settled": true, "thickest_mixed_layer_angstrom": 0.0, "contact_atoms": 39, "contact_atoms_over_3.6_angstrom_from_the_semiconductors": 35, "structure_from_the_learned_potential": {"lattice_angstrom": [[-5.035, 0.0, 0.0], [-2.518, -10.071, 0.0], [-1.245, -4.428, 32.139]], "species": ["Ta", "Ta", "Co", "Co", "Ta", "Ta", "Ta", "Ta", "Co", "Co", "Ta", "H", "H", "H", "H", "H", "H", "H", "H", "C", "C", "C", "C", "C", "C", "C", "C", "C", "C", "C", "C", "C", "C", "C", "C", "C", "C", "C", "C", "C", "C", "C", "C", "C", "C", "C", "C", "C", "C", "C", "C", "C", "C", "C", "C", "C", "C", "C", "C", "C", "C", "C", "C", "C", "C", "C", "C", "C", "C", "C", "C", "C", "C", "C", "C", "C", "C", "C", "C", "C", "C", "C", "C", "C", "C", "C", "C", "C", "C", "C", "C", "C", "C", "C", "C", "C", "C", "C", "C", "C", "C", "C", "C", "C", "C", "C", "C", "C", "C", "C", "C", "C", "C", "C", "C", "C", "C", "C", "C", "C", "C", "C", "C", "C", "C", "C", "C", "C", "C", "C", "C", "C", "C", "C", "C", "C", "C", "C", "C", "C", "C", "C", "C", "C", "C", "C", "C", "C", "C", "C", "C", "C", "C", "C", "C", "C", "C", "C", "C", "C", "C", "C", "C", "H", "H", "H", "H", "H", "H", "H", "H", "Co", "Co", "Ta", "Ta", "Ta", "Ta", "Co", "Co", "Ta", "Ta", "Ta", "Ta", "Co", "Co", "Ta", "Ta", "Ta", "Ta", "Co", "Co", "Ta", "Ta", "Ta", "Ta", "Co", "Co", "Ta", "Ta"], "cartesian_positions_angstrom": [[-5.031, -5.566, -13.125], [-5.032, -8.898, -12.957], [-1.291, -1.308, -12.572], [-3.735, -1.31, -12.572], [-2.512, -3.698, -12.546], [-2.513, -7.05, -12.457], [-2.514, -9.698, -11.454], [-5.03, -3.036, -11.394], [-6.356, -5.308, -10.963], [-3.705, -5.307, -10.963], [-5.03, -7.31, -10.792], [-3.758, -5.018, -8.953], [-3.775, -10.07, -8.946], [-1.268, -5.025, -8.953], [-1.265, -2.543, -8.951], [-3.775, -0.002, -8.956], [-3.773, -2.533, -8.953], [-3.695, -7.534, -8.938], [-6.375, -7.537, -8.933], [-3.773, -9.626, -7.936], [-6.296, -9.627, -7.947], [-3.774, -8.011, -7.932], [-1.258, -2.976, -7.937], [-6.297, -8.013, -7.927], [-3.777, -2.968, -7.94], [-3.774, -4.576, -7.928], [-1.26, -4.584, -7.928], [-5.035, -7.649, -7.131], [-5.039, -9.979, -7.133], [-2.518, -2.608, -7.135], [-5.034, -4.95, -7.134], [-2.514, -9.98, -7.13], [-2.518, -4.946, -7.13], [-5.036, -2.61, -7.135], [-2.519, -7.65, -7.119], [-5.04, -6.297, -6.318], [-2.521, -6.296, -6.314], [-2.522, -1.26, -6.321], [-5.036, -1.261, -6.32], [-5.036, -8.816, -6.14], [-2.516, -3.775, -6.147], [-5.034, -3.777, -6.148], [-2.52, -8.818, -6.136], [-3.781, -6.299, -5.391], [-1.261, -1.26, -5.392], [-6.298, -6.296, -5.388], [-3.779, -1.257, -5.391], [-6.296, -8.813, -5.291], [-3.775, -3.777, -5.295], [-1.257, -3.774, -5.298], [-3.778, -8.816, -5.288], [-3.777, -0.011, -4.449], [-6.294, -7.545, -4.449], [-6.294, -5.042, -4.453], [-1.259, -2.51, -4.45], [-3.776, -5.048, -4.453], [-3.777, -2.507, -4.452], [-1.259, -0.013, -4.448], [-3.777, -7.546, -4.449], [-5.036, -10.071, -3.561], [-5.036, -7.553, -3.561], [-5.036, -5.036, -3.561], [-2.518, -10.071, -3.561], [-2.518, -7.553, -3.561], [-2.518, -5.036, -3.561], [-2.518, -2.518, -3.561], [-5.036, -2.518, -3.561], [-5.036, -8.812, -2.67], [-5.036, -6.294, -2.67], [-5.036, -3.777, -2.67], [-2.518, -8.812, -2.67], [-2.518, -6.294, -2.67], [-2.518, -3.777, -2.67], [-2.518, -1.259, -2.67], [-5.036, -1.259, -2.67], [-1.259, -1.259, -1.78], [-3.777, -8.812, -1.78], [-3.777, -6.294, -1.78], [-3.777, -1.259, -1.78], [-6.294, -8.812, -1.78], [-6.294, -6.294, -1.78], [-1.259, -3.777, -1.78], [-3.777, -3.777, -1.78], [-3.777, -10.071, -0.89], [-3.777, -7.553, -0.89], [-3.777, -5.036, -0.89], [-3.777, 0.0, -0.89], [-6.294, -7.553, -0.89], [-6.294, -5.036, -0.89], [-1.259, -2.518, -0.89], [-3.777, -2.518, -0.89], [-5.036, -2.518, 0.0], [-2.518, -10.071, 0.0], [-2.518, -7.553, 0.0], [-2.518, -2.518, 0.0], [-5.036, -10.071, 0.0], [-5.036, -7.553, 0.0], [-5.036, -5.036, 0.0], [-2.518, -5.036, 0.0], [-5.036, -1.259, 0.89], [-2.518, -8.812, 0.89], [-2.518, -6.294, 0.89], [-2.518, -1.259, 0.89], [-5.036, -8.812, 0.89], [-5.036, -6.294, 0.89], [-5.036, -3.777, 0.89], [-2.518, -3.777, 0.89], [-3.777, -3.777, 1.78], [-3.777, -1.259, 1.78], [-6.294, -8.812, 1.78], [-1.259, -3.777, 1.78], [-1.259, -1.259, 1.78], [-3.777, -8.812, 1.78], [-3.777, -6.294, 1.78], [-6.294, -6.294, 1.78], [-3.777, -2.518, 2.67], [-6.294, -10.071, 2.67], [-6.294, -7.553, 2.67], [-1.259, -2.518, 2.67], [-3.777, -10.071, 2.67], [-3.777, -7.553, 2.67], [-3.777, -5.036, 2.67], [-1.259, -5.036, 2.67], [-2.518, -5.036, 3.561], [-2.518, -2.518, 3.561], [-5.036, -10.071, 3.561], [-5.036, -5.036, 3.561], [-5.036, -2.518, 3.561], [-2.518, -10.071, 3.561], [-2.518, -7.553, 3.561], [-5.036, -7.553, 3.561], [-5.035, -3.777, 4.404], [-2.514, -3.775, 4.403], [-2.516, -8.813, 4.409], [-5.034, -8.812, 4.405], [-5.037, -6.295, 4.501], [-2.516, -1.26, 4.502], [-2.52, -6.295, 4.497], [-5.038, -1.257, 4.495], [-3.777, -8.816, 5.256], [-6.291, -8.814, 5.256], [-1.257, -3.774, 5.257], [-3.774, -3.773, 5.254], [-6.298, -6.296, 5.43], [-3.781, -1.262, 5.424], [-3.776, -6.295, 5.428], [-1.255, -1.259, 5.423], [-3.769, -4.942, 6.242], [-3.774, -7.649, 6.243], [-1.252, -4.94, 6.244], [-6.296, -7.651, 6.246], [-3.778, -9.982, 6.241], [-1.26, -2.607, 6.246], [-3.778, -2.612, 6.246], [-6.295, -9.979, 6.241], [-5.026, -4.585, 7.046], [-2.512, -4.577, 7.042], [-5.035, -8.012, 7.051], [-2.516, -8.01, 7.06], [-2.52, -2.969, 7.051], [-2.52, -9.625, 7.048], [-5.037, -9.628, 7.05], [-5.035, -2.976, 7.052], [-2.521, -10.042, 8.062], [-2.524, -7.567, 8.07], [-2.512, -5.012, 8.061], [-5.025, -5.016, 8.067], [-2.519, -2.551, 8.066], [-5.036, -10.05, 8.063], [-5.026, -7.569, 8.062], [-5.036, -2.557, 8.065], [-5.026, -5.663, 10.21], [-2.512, -5.658, 10.212], [-6.281, -7.88, 10.599], [-3.762, -1.246, 10.714], [-3.763, -7.221, 11.694], [-3.766, -3.984, 11.696], [-4.976, -9.651, 11.743], [-2.55, -9.654, 11.746], [-1.245, -2.079, 12.151], [-6.283, -5.427, 12.305], [-6.28, -7.999, 13.501], [-3.764, -1.282, 13.463], [-2.488, -3.656, 13.771], [-5.035, -3.656, 13.773], [-3.761, -6.009, 14.164], [-3.763, -9.45, 14.054], [-1.245, -1.936, 15.313], [-6.28, -5.313, 15.422], [-5.009, -7.687, 15.66], [-2.512, -7.688, 15.659], [-6.275, -10.061, 15.899], [-3.762, -3.371, 16.008], [-3.76, -5.941, 17.265], [-3.758, -9.384, 17.164], [-5.014, -1.654, 17.499], [-2.503, -1.655, 17.5], [-1.241, -4.01, 17.859], [-6.278, -7.403, 17.831]]}, "structure_relaxed_in_r2scan": {"lattice_angstrom": [[-5.035, 0.0, 0.0], [-2.518, -10.071, 0.0], [-1.242, -4.383, 32.629]], "species": ["Ta", "Ta", "Co", "Co", "Ta", "Ta", "Ta", "Ta", "Co", "Co", "Ta", "H", "H", "H", "H", "H", "H", "H", "H", "C", "C", "C", "C", "C", "C", "C", "C", "C", "C", "C", "C", "C", "C", "C", "C", "C", "C", "C", "C", "C", "C", "C", "C", "C", "C", "C", "C", "C", "C", "C", "C", "C", "C", "C", "C", "C", "C", "C", "C", "C", "C", "C", "C", "C", "C", "C", "C", "C", "C", "C", "C", "C", "C", "C", "C", "C", "C", "C", "C", "C", "C", "C", "C", "C", "C", "C", "C", "C", "C", "C", "C", "C", "C", "C", "C", "C", "C", "C", "C", "C", "C", "C", "C", "C", "C", "C", "C", "C", "C", "C", "C", "C", "C", "C", "C", "C", "C", "C", "C", "C", "C", "C", "C", "C", "C", "C", "C", "C", "C", "C", "C", "C", "C", "C", "C", "C", "C", "C", "C", "C", "C", "C", "C", "C", "C", "C", "C", "C", "C", "C", "C", "C", "C", "C", "C", "C", "C", "C", "C", "C", "C", "C", "C", "H", "H", "H", "H", "H", "H", "H", "H", "Co", "Co", "Ta", "Ta", "Ta", "Ta", "Co", "Co", "Ta", "Ta", "Ta", "Ta", "Co", "Co", "Ta", "Ta", "Ta", "Ta", "Co", "Co", "Ta", "Ta", "Ta", "Ta", "Co", "Co", "Ta", "Ta"], "cartesian_positions_angstrom": [[-5.044, -5.594, -13.681], [-5.045, -8.926, -13.426], [-1.326, -1.354, -13.034], [-3.731, -1.35, -13.032], [-2.528, -3.776, -13.057], [-2.527, -7.02, -12.983], [-2.528, -9.698, -11.989], [-5.044, -3.099, -11.919], [-6.397, -5.287, -11.438], [-3.69, -5.285, -11.44], [-5.044, -7.272, -11.322], [-3.778, -5.018, -8.946], [-3.779, -10.052, -8.955], [-1.267, -5.013, -8.943], [-1.269, -2.535, -8.95], [-3.765, 0.017, -8.96], [-3.776, -2.54, -8.946], [-3.755, -7.562, -8.951], [-6.308, -7.56, -8.949], [-3.773, -9.625, -7.943], [-6.29, -9.624, -7.95], [-3.774, -8.004, -7.94], [-1.262, -2.958, -7.938], [-6.288, -8.003, -7.938], [-3.784, -2.964, -7.935], [-3.781, -4.584, -7.936], [-1.263, -4.578, -7.933], [-5.029, -7.645, -7.13], [-5.034, -9.984, -7.133], [-2.524, -2.602, -7.135], [-5.04, -4.943, -7.13], [-2.512, -9.983, -7.134], [-2.522, -4.941, -7.129], [-5.04, -2.602, -7.13], [-2.515, -7.645, -7.133], [-5.037, -6.292, -6.321], [-2.518, -6.293, -6.324], [-2.515, -1.261, -6.321], [-5.034, -1.259, -6.32], [-5.035, -8.815, -6.136], [-2.518, -3.768, -6.141], [-5.035, -3.771, -6.139], [-2.518, -8.817, -6.138], [-3.777, -6.294, -5.394], [-1.257, -1.26, -5.392], [-6.296, -6.297, -5.393], [-3.774, -1.258, -5.394], [-6.294, -8.812, -5.287], [-3.776, -3.772, -5.291], [-1.259, -3.78, -5.293], [-3.776, -8.811, -5.286], [-3.777, -0.01, -4.45], [-6.294, -7.544, -4.449], [-6.295, -5.045, -4.451], [-1.259, -2.513, -4.45], [-3.776, -5.041, -4.452], [-3.777, -2.505, -4.448], [-1.259, -0.01, -4.45], [-3.777, -7.542, -4.45], [-5.036, -10.071, -3.561], [-5.036, -7.553, -3.561], [-5.036, -5.036, -3.561], [-2.518, -10.071, -3.561], [-2.518, -7.553, -3.561], [-2.518, -5.036, -3.561], [-2.518, -2.518, -3.561], [-5.036, -2.518, -3.561], [-5.036, -8.812, -2.67], [-5.036, -6.294, -2.67], [-5.036, -3.777, -2.67], [-2.518, -8.812, -2.67], [-2.518, -6.294, -2.67], [-2.518, -3.777, -2.67], [-2.518, -1.259, -2.67], [-5.036, -1.259, -2.67], [-1.259, -1.259, -1.78], [-3.777, -8.812, -1.78], [-3.777, -6.294, -1.78], [-3.777, -1.259, -1.78], [-6.294, -8.812, -1.78], [-6.294, -6.294, -1.78], [-1.259, -3.777, -1.78], [-3.777, -3.777, -1.78], [-3.777, -10.071, -0.89], [-3.777, -7.553, -0.89], [-3.777, -5.036, -0.89], [-3.777, 0.0, -0.89], [-6.294, -7.553, -0.89], [-6.294, -5.036, -0.89], [-1.259, -2.518, -0.89], [-3.777, -2.518, -0.89], [-5.036, -2.518, 0.0], [-2.518, -10.071, 0.0], [-2.518, -7.553, 0.0], [-2.518, -2.518, 0.0], [-5.036, -10.071, 0.0], [-5.036, -7.553, 0.0], [-5.036, -5.036, 0.0], [-2.518, -5.036, 0.0], [-5.036, -1.259, 0.89], [-2.518, -8.812, 0.89], [-2.518, -6.294, 0.89], [-2.518, -1.259, 0.89], [-5.036, -8.812, 0.89], [-5.036, -6.294, 0.89], [-5.036, -3.777, 0.89], [-2.518, -3.777, 0.89], [-3.777, -3.777, 1.78], [-3.777, -1.259, 1.78], [-6.294, -8.812, 1.78], [-1.259, -3.777, 1.78], [-1.259, -1.259, 1.78], [-3.777, -8.812, 1.78], [-3.777, -6.294, 1.78], [-6.294, -6.294, 1.78], [-3.777, -2.518, 2.67], [-6.294, -10.071, 2.67], [-6.294, -7.553, 2.67], [-1.259, -2.518, 2.67], [-3.777, -10.071, 2.67], [-3.777, -7.553, 2.67], [-3.777, -5.036, 2.67], [-1.259, -5.036, 2.67], [-2.518, -5.036, 3.561], [-2.518, -2.518, 3.561], [-5.036, -10.071, 3.561], [-5.036, -5.036, 3.561], [-5.036, -2.518, 3.561], [-2.518, -10.071, 3.561], [-2.518, -7.553, 3.561], [-5.036, -7.553, 3.561], [-5.032, -3.776, 4.406], [-2.516, -3.776, 4.406], [-2.511, -8.811, 4.404], [-5.03, -8.811, 4.405], [-5.036, -6.295, 4.502], [-2.519, -1.259, 4.503], [-2.519, -6.295, 4.502], [-5.037, -1.259, 4.505], [-3.77, -8.811, 5.254], [-6.289, -8.811, 5.253], [-1.256, -3.779, 5.256], [-3.774, -3.778, 5.257], [-6.296, -6.294, 5.43], [-3.777, -1.258, 5.436], [-3.778, -6.295, 5.431], [-1.261, -1.263, 5.436], [-3.783, -4.95, 6.248], [-3.775, -7.641, 6.246], [-1.261, -4.949, 6.248], [-6.294, -7.641, 6.245], [-3.776, -9.983, 6.242], [-1.262, -2.611, 6.25], [-3.778, -2.608, 6.247], [-6.295, -9.979, 6.244], [-5.04, -4.583, 7.056], [-2.522, -4.589, 7.052], [-5.037, -7.999, 7.054], [-2.516, -8.0, 7.055], [-2.522, -2.969, 7.06], [-2.518, -9.622, 7.052], [-5.035, -9.62, 7.052], [-5.036, -2.963, 7.061], [-2.527, -10.039, 8.066], [-2.527, -7.561, 8.065], [-2.524, -5.016, 8.071], [-5.04, -5.011, 8.074], [-2.514, -2.555, 8.077], [-5.026, -10.039, 8.066], [-5.027, -7.558, 8.063], [-5.044, -2.549, 8.078], [-5.027, -5.671, 10.234], [-2.503, -5.668, 10.235], [-6.282, -7.915, 10.599], [-3.758, -1.284, 10.715], [-3.764, -7.187, 11.693], [-3.764, -3.987, 11.705], [-4.966, -9.653, 11.695], [-2.559, -9.656, 11.692], [-1.247, -2.06, 12.12], [-6.28, -5.446, 12.341], [-6.284, -8.041, 13.48], [-3.765, -1.262, 13.458], [-2.492, -3.651, 13.78], [-5.04, -3.645, 13.781], [-3.764, -6.028, 14.198], [-3.768, -9.445, 14.04], [-1.252, -1.942, 15.282], [-6.283, -5.294, 15.428], [-5.017, -7.692, 15.662], [-2.52, -7.688, 15.658], [-6.288, -10.05, 15.865], [-3.772, -3.376, 16.029], [-3.769, -5.935, 17.26], [-3.769, -9.389, 17.123], [-5.029, -1.651, 17.46], [-2.511, -1.654, 17.462], [-1.252, -4.021, 17.857], [-6.288, -7.337, 17.829]]}}], "notes_on_the_results": {"notes": ["the search could add or remove atoms at the chemical potentials given, as if from a reservoir, and the interface energy includes what that gained; had the two crystals been their only source, with pure elements left over, the same cells would give 3.08 J/m², or less if those elements reacted in turn"]}, "run_times": ["structure search with the learned potential PET-MAD, 2 runs (199 to 224 atoms): 1,620 to 1,621 s each on 16 vCPUs (AMD EPYC).", "r²SCAN relaxation in our DFT code, 2 runs (199 to 224 atoms): 492 to 869 s each on 16 vCPUs (Intel Xeon).", "r²SCAN single point in our DFT code, 2 runs (199 to 224 atoms): 1,074 to 1,899 s each on 16 vCPUs (Intel Xeon)."]}